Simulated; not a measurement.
{"formula": "Co3Rh2", "space_group": "I4/mmm", "property": "relaxed structure and formation energy", "method": {"name": "r²SCAN", "program": "dft", "known_error": "On magnetic metals in our tests, it missed measured formation enthalpies by 0.08 eV per atom and volumes by 2% on average. Its competing phases and elements may have used any of our builds. Put on one zero, their energies agreed within 0.13 meV per atom in nine of ten, but about one magnetic run in fifty ended in another state."}, "notes": ["A learned potential took the relaxation's first steps, and DFT finished it. No distortion of lower symmetry was looked for, except any that an order of spins or orbitals brings, so the crystal may be unstable against one.", "The hull is built from a list of measured and predicted phases of these elements, in the same method. Most of those were relaxed by a learned potential and then loosely by DFT, which in a few left the potential's cell as it was.", "In our tests the cohesive energies of 22 transition metals missed by 0.4 eV per atom on average, and a compound carries its elements' errors in proportion.", "The states at the Fermi level are averaged over about 0.1 eV.", "A label such as Co1 counts that element's sites, in the structure's order.", "The formation energy is relative to ferromagnetic fcc Co (lower in r²SCAN than its usual form) and fcc Rh.", "Our list of phases has no other structure of this formula, so none was compared.", "r²SCAN puts the magnetic metals Cr, Fe and Co too low in energy beside many of their compounds, so one that has been made can seem unstable, most of all where that element is among its competing phases. In our tests, the formation energies of CoSb, Co₂P, Zr₂Co, HfCo₂, FeGe, FeSi and Cr₃Si lay about 0.1 to 0.2 eV per atom above measured ones, but those of Pt's alloys with Cr or Fe (CrPt₃, FePt, FePt₃ and Fe₃Pt) lay about as far below.", "The calculation leaves out spin–orbit coupling, which is strong on Rh, and can change or remove the moments, and with them the order and any gap.", "r²SCAN can give a metal moments that are too large, or that the real one lacks, and can choose the wrong order."], "structure": {"cell": {"a": 2.798, "c": 15.772}, "sites": [["Co", "2a", 0, 0, 0], ["Co", "4e", 0, 0, 0.4124], ["Rh", "4e", 0, 0, 0.1893]], "relaxed_in": "r²SCAN", "before_relaxation": {"source": "a calculated one from the Alexandria database", "space_group": "I4/mmm", "cell": {"a": 2.642, "c": 17.694}, "sites": [["Co", "2a", 0, 0, 0], ["Co", "4e", 0, 0, 0.4092], ["Rh", "4e", 0, 0, 0.1941]]}}, "values": {"formation_energy_eV_per_atom": 0.016, "energy_above_hull_meV_per_atom": 41, "cohesive_energy_eV_per_atom": 5.0, "band_gap_eV": 0.0, "states_at_fermi_level_per_eV_per_atom": 0.78, "unenhanced_sommerfeld_coefficient_mJ_per_K2_per_mol_of_atoms": 1.85, "density_g_per_cm3": 10.29, "volume_Å3_per_atom": 12.35, "magnetic_order": "ferromagnetic", "kind_of_order_is_decided_in_this_method": true, "net_moment_μB_per_formula_unit": 8.05, "dimensions_of_bonding": 3, "is_polar": false, "nearest_neighbours_Å": {"Co–Co": 2.41, "Co–Rh": 2.55}, "neighbours": {"Co1": "12 Co (8 at 2.41 and 4 at 2.80 Å)", "Co2": "9 Co (4 at 2.41, 1 at 2.76 and 4 at 2.80 Å) and 4 Rh at 2.55 Å", "Rh": "4 Co at 2.55 Å and 8 Rh (4 at 2.75 and 4 at 2.80 Å)"}, "lowest_mixture_of_other_formulas": [{"formula": "Co7Rh6", "space_group": "R-3m", "share_of_atoms": 0.867, "formation_energy_eV_per_atom": -0.029, "structure_is_from": "our own calculations"}, {"formula": "Co", "share_of_atoms": 0.133}], "energy_above_that_mixture_meV_per_atom": 41}, "run_times": {"relaxation_and_ground_state": ["The learned potential PET-OMat, first guess at the structure, which DFT may not use (5 atoms): 7 s on 4 vCPUs (AMD EPYC).", "r²SCAN single point, 24 runs: from 7 s (5 atoms, 675 k-points, light settings) to 39 s (10 atoms, 400 k-points, spin-polarised, light settings) on 4 vCPUs (Intel Xeon), summing to 9.0 min.", "r²SCAN single point, 6 runs (spin-polarised): from 7 s (10 atoms, 400 k-points, light settings) to 28 s (20 atoms, 288 k-points, light settings) on 16 vCPUs (Intel Xeon), summing to 88 s.", "r²SCAN relaxation, 2 runs (5 atoms, 675 k-points, spin-polarised): 16 s (2 steps) and 57 s (10 steps) on 4 vCPUs (Intel Xeon).", "r²SCAN relaxation, 3 runs (spin-polarised): from 20 s (10 atoms, 507 k-points, 6 steps) to 35 s (10 atoms, 360 k-points, 9 steps) on 16 vCPUs (Intel Xeon), summing to 77 s.", "r²SCAN single point, 2 runs (5 atoms, spin-polarised, light settings): 1.8 min (675 k-points) and 2.5 min (484 k-points) on 4 vCPUs (Intel Xeon).", "r²SCAN single point with band energies (5 atoms, 1,600 k-points, bands at 312 k-points, spin-polarised): 15 s on 16 vCPUs (Intel Xeon).", "Together these used 1.8 vCPU-hours."]}}